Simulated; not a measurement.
{"formula": "Ca2Ir4ZnGa3", "space_group": "P-4m2", "property": "relaxed structure and formation energy", "method": {"name": "r²SCAN", "program": "our DFT code", "known_error": "On alloys and other crystals with few anions or none in our tests, it missed measured formation enthalpies by 0.05 eV per atom and volumes by 1.5% on average. Its competing phases and elements may have used any of our builds. Put on one zero, their energies agreed within 0.13 meV per atom in nine of ten, but about one magnetic run in fifty ended in another state."}, "notes": ["A learned potential took the relaxation's first steps, and DFT finished it. No distortion of lower symmetry was looked for, except any that an order of spins or orbitals brings, so the crystal may be unstable against one.", "The values with spin–orbit coupling rest on a further run, with no atom moved. All the others leave it out. In our tests on six compounds, our DFT code and VASP differed by 0.01 eV per atom on average in the coupling's effect on the formation energy.", "The hull is built from a list of measured and predicted phases of these elements, in the same method. Most of those were relaxed by a learned potential and then loosely by DFT, which in a few left the potential's cell as it was.", "In our tests the cohesive energies of 22 transition metals missed by 0.4 eV per atom on average, and a compound carries its elements' errors in proportion.", "The states at the Fermi level are averaged over about 0.1 eV.", "A label such as Ir1 counts that element's sites, in the structure's order.", "The formation energy is relative to fcc Ca, fcc Ir, hcp Zn and α-Ga.", "Our list of phases has no other structure of this formula, so none was compared."], "values": {"formation_energy_eV_per_atom": -0.587, "energy_above_hull_meV_per_atom": 24, "cohesive_energy_eV_per_atom": 4.85, "band_gap_eV": 0.0, "states_at_fermi_level_per_eV_per_atom": 0.36, "unenhanced_sommerfeld_coefficient_mJ_per_K2_per_mol_of_atoms": 0.84, "density_g_per_cm3": 10.34, "volume_Å3_per_atom": 18.05, "magnetic_order": "none", "formation_energy_with_spin_orbit_eV_per_atom": -0.565, "band_gap_with_spin_orbit_eV": 0.0, "states_at_fermi_level_with_spin_orbit_per_eV_per_atom": 0.37, "dimensions_of_bonding": 3, "is_polar": false, "nearest_neighbours_Å": {"Ir–Ga": 2.45, "Ir–Zn": 2.49, "Ca–Ga": 3.2}, "neighbours": {"Ca": "6 Ga (4 at 3.20 and 2 at 3.36 Å), 8 Ir (4 at 3.24 and 4 at 3.25 Å) and 2 Zn at 3.36 Å", "Ir1 and Ir2": "4 Ga at 2.48 Å, 4 Ir at 2.98 Å and 4 Ca at 3.25 Å [distorted cuboctahedron]", "Ir3": "3 Ga (1 at 2.45 and 2 at 2.49 Å), 2 Zn at 2.49 Å and 4 Ca at 3.24 Å", "Zn": "4 Ir at 2.49 Å, 4 Ga at 2.98 Å and 4 Ca at 3.36 Å [distorted cuboctahedron]", "Ga1": "4 Ir at 2.49 Å, 4 Zn at 2.98 Å and 4 Ca at 3.36 Å [distorted cuboctahedron]", "Ga2": "5 Ir (1 at 2.45 and 4 at 2.48 Å) and 4 Ca at 3.20 Å"}, "shortest_distances_of_other_pairs_Å": {"Ga–Ga": 3.97}, "lowest_mixture_of_other_formulas": [{"formula": "CaIr2Ga2", "space_group": "P4/nmm", "share_of_atoms": 0.75, "formation_energy_eV_per_atom": -0.661, "structure_is_from": "OQMD"}, {"formula": "Ca2Ir3Zn", "space_group": "Pmna", "share_of_atoms": 0.109, "formation_energy_eV_per_atom": -0.571, "structure_is_from": "our own calculations"}, {"formula": "CaIr2Zn3", "space_group": "P6/mmm", "share_of_atoms": 0.082, "formation_energy_eV_per_atom": -0.429, "structure_is_by_analogy": true}, {"formula": "Ir4Zn9", "space_group": "I4/mmm", "share_of_atoms": 0.059, "formation_energy_eV_per_atom": -0.305, "structure_is_from": "our own calculations"}], "energy_above_that_mixture_meV_per_atom": 24}, "structure": {"cell": {"a": 4.207, "c": 10.197}, "sites": [["Ca", "2g", 0, 0.5, 0.2432], ["Ir", "1a", 0, 0, 0], ["Ir", "1b", 0.5, 0.5, 0], ["Ir", "2g", 0, 0.5, 0.6315], ["Zn", "1c", 0.5, 0.5, 0.5], ["Ga", "1d", 0, 0, 0.5], ["Ga", "2g", 0, 0.5, 0.8714]], "relaxed_in": "r²SCAN", "before_relaxation": {"source": "a calculated one from the Alexandria database", "space_group": "P-4m2", "cell": {"a": 4.221, "c": 10.416}, "sites": [["Ca", "2g", 0, 0.5, 0.244], ["Ir", "1a", 0, 0, 0], ["Ir", "1b", 0.5, 0.5, 0], ["Ir", "2g", 0, 0.5, 0.6332], ["Zn", "1c", 0.5, 0.5, 0.5], ["Ga", "1d", 0, 0, 0.5], ["Ga", "2g", 0, 0.5, 0.8699]]}}, "notes_on_the_results": {"notes": ["No lower state came from starting with parallel spins."]}, "run_times": {"relaxation_and_ground_state": ["The learned potential PET-MAD, first guess at the structure, which DFT may not use (10 atoms): 14 s on 4 vCPUs (AMD EPYC).", "Our DFT code, r²SCAN single point, 5 runs (10 atoms): from 9 s (196 k-points, light settings) to 23 s (486 k-points) on 4 vCPUs (AMD EPYC), summing to 89 s.", "Our DFT code, r²SCAN relaxation (10 atoms, 200 k-points, 6 steps): 30 s on 4 vCPUs (AMD EPYC).", "Our DFT code, r²SCAN single point with band energies (10 atoms, 256 k-points, bands at 126 k-points): 12 s on 16 vCPUs (AMD EPYC).", "Our DFT code, r²SCAN single point with density of states (10 atoms, 147 k-points, 1,176-point k-mesh for the density of states): 27 s on 4 vCPUs (AMD EPYC).", "Our DFT code, r²SCAN+SOC single point with density of states (10 atoms, 147 k-points, 1,176-point k-mesh for the density of states): 40 s on 16 vCPUs (AMD EPYC).", "Together these used 25 vCPU-minutes."]}}